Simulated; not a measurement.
{"formula": "CsOH", "space_group": "Cmc2_1", "property": "relaxed structure and ground state", "method": {"name": "vdW-DF-cx", "program": "VASP 6.6.1", "in_general": "The crystal is relaxed with density functional theory in VASP, a plane-wave PAW code, using vdW-DF-cx, a nonlocal van der Waals functional, with spin. DFT starts from a learned potential's guess (PET-MAD or PET-OMat) where that lies near the starting structure, and from the starting structure too where the guess goes far. A few collinear magnetic orders are tried wherever a moment survives, and the relaxation keeps the starting symmetry unless such an order lowers it. All this is at 0 K, for perfectly ordered crystals, without zero-point energy, spin–orbit coupling or a Hubbard U. VASP gives the energies, forces and stresses, and our own optimiser moves the atoms and the cell, with the stress corrected for the finite cutoff.", "caveats": ["At room temperature it is in Cmcm, with each H in one of two places at random. This is an ordered model of it."]}, "values": {"volume_Å3_per_atom": 17.82, "density_g_per_cm3": 4.66, "formation_energy_eV_per_atom": -1.378, "band_gap_eV": 4.04, "least_direct_gap_eV": 4.04, "magnetic_order": "none"}, "structure": {"cell": {"a": 4.306, "b": 11.268, "c": 4.407}, "sites": [["Cs", "4a", 0, 0.139, 0], ["O", "4a", 0, 0.4094, 0.0301], ["H", "4a", 0, 0.4689, 0.8654]], "relaxed_in": "vdW-DF-cx", "starting_structure": "a calculated one from the Materials Project", "before_relaxation": {"space_group": "Cmc2_1", "cell": {"a": 4.322, "b": 11.383, "c": 4.504}, "sites": [["Cs", "4a", 0, 0.1384, 0], ["O", "4a", 0, 0.4083, 0.0287], ["H", "4a", 0, 0.467, 0.8709]]}}, "notes_on_the_results": {"notes": ["Relaxed CsOH: space group Cmc2_1, 6 atoms in the primitive cell, 17.82 Å³ per atom, 4.66 g/cm³", "Neighbours: Cs has 7 O at 3.04 to 3.37 Å. O has 1 H at 0.99 Å and 7 Cs at 3.04 to 3.37 Å. H has 1 O at 0.99 Å, and faces 1 O at 2.02 Å (O–H···O 180°). The shortest Cs–Cs distance is 3.83 Å.", "Formation energy: −1.378 eV per atom, from bcc Cs (space group Im-3m), O₂ molecules and H₂ molecules.", "Magnetism: no moments survive from a start with parallel spins.", "Band gap (vdW-DF-cx): 4.04 eV, direct, at Γ."]}, "run_times": {"this_calculation": ["VASP, vdW-DF-cx single point, 2 runs (6 atoms): 22 s (48 k-points, spin-polarised, light settings) and 26 s (200 k-points) on 16 vCPUs.", "The learned potential PET-OMat, finite-difference Hessian to precondition DFT's relaxation (6 atoms): 8 s on 4 vCPUs (AMD EPYC).", "VASP, vdW-DF-cx relaxation (6 atoms, 48 k-points, 6 steps): 1.9 min on 16 vCPUs (AMD EPYC).", "VASP, vdW-DF-cx single point with band energies (6 atoms, 100 k-points, bands at 118 k-points): 37 s on 16 vCPUs (AMD EPYC).", "Together these used 54 vCPU-minutes."]}}